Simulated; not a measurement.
{"formula": "ScAu", "space_group": "Pm-3m", "property": "surface energy and work function", "of": {"face": "(1 0 0)", "termination": "half a plane of Au, with Sc at 1.69 Å beneath it as cut"}, "method": {"name": "r²SCAN on a slab", "program": "dft", "known_error": "In our r²SCAN tests, work functions were 0.2 eV too low on average and up to 0.7 (37 faces of 16 crystals), and five elements' mean surface energies within 21% of measurement; compounds' are untested."}, "notes": ["The surface stress is rough: in our test on one face of a metal, it went from 0.8 to 1.9 N/m with the mesh and the thickness.", "The cut leaves half of one plane on each side, and a face that ends in a whole plane can have very different values.", "The cut breaks 34.9 Sc–Au (2.93 Å), 26.2 Au–Au (3.38 Å) and 8.7 Sc–Sc (3.38 Å) bonds per nm², for the two new faces together.", "The slab is bare and stoichiometric. A learned potential (PET-OMat) chose its cut and starting positions, from which r²SCAN relaxed it. A reconstruction may have been missed, and no other thickness was tried.", "The values leave out spin–orbit coupling."], "values": {"surface_energy_J_per_m2": 1.48, "work_function_eV": 4.24, "tensile_surface_stress_averaged_over_directions_N_per_m": 1.0, "outer_atoms_move_out_from_slab_middle_A": {"Au": -0.21}}, "structure": {"cell": {"a": 3.384}, "sites": [["Sc", "1a", 0, 0, 0], ["Au", "1b", 0.5, 0.5, 0.5]], "relaxed_in": "r²SCAN", "starting_structure": "a measured one from the Crystallography Open Database", "slab": {"atoms": 20, "thickness_A": 16.9, "surface_cell": {"a": 4.79, "b": 4.79, "gamma": 90.0}}}, "ground_state": {"method": "r²SCAN", "program": "dft", "energy_above_hull_meV_per_atom": 0, "magnetic_order": "none"}, "notes_on_the_results": {"notes": ["Another cut of this face gives 1.59 J/m², as the mean of its two sides."]}, "run_times": {"this_property": ["The learned potential PET-OMat, first guess at the structure, which DFT may not use (2 atoms): 7 s on 4 vCPUs (Intel Xeon).", "The learned potential PET-OMat, screening and relaxations of candidate slabs, 3 runs (at most 112 atoms): from 18 s (1 face) to 32 s (7 faces) on 16 vCPUs, summing to 73 s.", "r²SCAN relaxation in a fixed cell, 5 runs (cell with vacuum): from 11 s (10 atoms, 121 k-points, 4 steps) to 74 s (32 atoms, 40 k-points, 6 steps) on 16 vCPUs (AMD EPYC), summing to 2.4 min.", "r²SCAN single point, 4 runs (cell with vacuum): from 17 s (16 atoms, 144 k-points) to 48 s (32 atoms, 84 k-points) on 16 vCPUs (AMD EPYC), summing to 1.9 min.", "r²SCAN single point, 6 runs: from 12 s (2 atoms, 5,120 k-points) to 53 s (4 atoms, 2,856 k-points) on 4 vCPUs (AMD EPYC), summing to 2.7 min.", "Together these used 99 vCPU-minutes.", "These runs were for 5 cuts of its faces together."]}}